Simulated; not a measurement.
{"formula": "SrMg2Ga2", "space_group": "I4/mmm", "property": "orbital make-up of the electronic states", "method": {"name": "r²SCAN, with Löwdin's projections of the states", "program": "our DFT code", "known_error": "In our tests on 61 crystals, our DFT code and VASP agreed within 0.05 eV on a centre and 1 point on a share nine times in ten, but another choice of orbitals often changes a share by 10 to 60% of itself, and typically moves a centre by 0.1 eV, or by 0.3 for an early metal's d and 0.7 for a metal's p."}, "notes": ["Our DFT code projects the states on free atoms' orbitals, made orthogonal by Löwdin's method, and our own script averages over energy, so counts and shares are approximate.", "A shell's centre is the mean energy of the middle 80% of its filled states, over all its element's atoms, and its marks are the means around their 10% and 90% points. Its count includes its share of the bonds, so a formally empty shell has one too.", "Energies are from the Fermi level, and states are counted down to −17 eV. A shell may have gaps between its marks, so its centre is a mean and needn't be a level. Weight in a distant band can pull a mark far out, and the centre too.", "Densities of states are of both spins, and are converged to about 5%, except beside narrow peaks and in dips. Those at the Fermi level are averaged over about 0.1 eV, so beside a steep edge they take in its tail.", "The rest of the states lies in shells that aren't named, such as most elements' outer s, or in no orbital, as between the atoms. Most metals' empty p shells aren't projected on, so their neighbours' counts and shares take in part of that weight.", "The empty d shell of Sr is projected on for the shares, and not for the counts.", "The d shell of Sr is wide enough to take in part of the neighbours' states, so its weight at the Fermi level can be too high."], "values": {"filled_shells": {"Ga 4s": {"electrons_per_atom": 1.5, "centre_eV": -6.14, "lower_mark_eV": -7.7, "upper_mark_eV": -2.3}, "Ga 4p": {"electrons_per_atom": 3.3, "centre_eV": -1.68, "lower_mark_eV": -4.6, "upper_mark_eV": -0.3}}, "states_at_the_fermi_level_per_eV_per_atom": 0.42, "mean_states_per_eV_per_atom_in_ranges_from_the_fermi_level": {"−1.5 to 0 eV": 0.56, "−0.3 to 0 eV": 0.52, "0 to 0.3 eV": 0.35, "0 to 1.5 eV": 0.3}, "shares_at_the_fermi_level_percent": {"Ga 4p": 66, "Sr 4d": 20, "Ga 4s": 3, "the rest": 11}, "states_at_the_fermi_level_per_eV_per_atom_of_its_element": {"Sr 4d": 0.42, "Ga 4s": 0.034, "Ga 4p": 0.7}}, "structure": {"cell": {"a": 4.543, "c": 11.651}, "sites": [["Sr", "2a", 0, 0, 0], ["Mg", "4d", 0, 0.5, 0.25], ["Ga", "4e", 0, 0, 0.393]], "relaxed_in": "r²SCAN", "starting_structure": "a calculated one from the Open Quantum Materials Database"}, "ground_state": {"method": "r²SCAN", "program": "our DFT code", "energy_above_hull_meV_per_atom": 0, "magnetic_order": "none"}, "notes_on_the_results": {"notes": ["Within 1.5 eV of the Fermi level the density of states, per eV and atom and averaged over about 0.1 eV, is highest (0.73) at −0.55 eV. It stays above half of that from −1.98 to +0.13 eV, which reaches beyond those 1.5 eV. Within 1.5 eV of the Fermi level it is lowest (0.24) at +0.85 eV."]}, "run_times": {"this_property": ["Our DFT code, r²SCAN single point with density of states, 2 runs (5 atoms, 9×9×9 k-mesh, 16×16×16 k-mesh for the density of states): 10 s each on 16 vCPUs (AMD EPYC).", "Of these, the runs added for the analysis of the shells (methods run: r²SCAN) used 2.7 vCPU-minutes.", "Of these, the runs added for the analysis of the Fermi level (methods run: r²SCAN) used 2.7 vCPU-minutes.", "A calculation may also rest on runs that weren't added for it."]}}